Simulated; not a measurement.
{"formula": "MnRh2Ir", "space_group": "P4/mmm", "property": "electric field gradients and quadrupole couplings", "method": {"name": "r²SCAN", "program": "dft", "known_error": "These runs use the DFT code's usual PAW data, as the ground state did."}, "notes": ["The gradients are for atoms at rest. Vzz is the tensor's principal value of largest size. A coupling is the size of eQVzz/h, for the isotope's tabulated quadrupole moment Q (Stone, IAEA, INDC(NDS)-0833, 2021).", "Spin–orbit coupling is left out, which can move the gradients at and beside Ir. In our tests it moved some heavy elements' by next to nothing, and Bi's in Bi₂Se₃ by over half.", "The gradients are those of the magnetic state, whose order, uneven filling of the orbitals or slight distortion can give a site a gradient or an asymmetry that the structure's symmetry forbids. Where it makes a site's atoms differ, the largest is given. An NQR line leaves out the hyperfine field of that order, which would split it.", "The remaining notes are on the crystal's structure and ground state.", "r²SCAN can give a metal moments that are too large, or that the real one lacks, and can choose the wrong order."], "caution": "Some of these results are doubtful; see the notes after them.", "values": {"sites": {"Mn": {"Vzz_1e21_V_per_m2": -0.87, "asymmetry": 0.0, "isotope": "55Mn", "quadrupole_coupling_size_MHz": 6.91, "highest_NQR_line_MHz": 2.07}, "Rh": {"Vzz_1e21_V_per_m2": -1.07, "asymmetry": 0.77}, "Ir": {"Vzz_1e21_V_per_m2": -3.88, "asymmetry": 0.0, "Vzz_axis": "along c", "isotope": "191Ir", "quadrupole_coupling_size_MHz": 76.5, "highest_NQR_line_MHz": 38.2}}}, "structure": {"cell": {"a": 3.793, "c": 3.82}, "sites": [["Mn", "1a", 0, 0, 0], ["Rh", "2e", 0, 0.5, 0.5], ["Ir", "1c", 0.5, 0.5, 0]], "relaxed_in": "r²SCAN", "starting_structure": "a calculated one from the Alexandria database"}, "ground_state": {"method": "r²SCAN", "program": "dft", "energy_above_hull_meV_per_atom": 20, "magnetic_order": "antiferromagnetic"}, "notes_on_the_results": {"notes": ["By Löwdin's projections in the DFT code, Ir's d orbitals hold 7.97 electrons, and dxy + dx²−y² − (dxz + dyz)/2 − dz² is +0.08, with z along the axis of Vzz. These counts move charge from anions to cations, so they compare only between sites with like neighbours, and to about 0.03 electron. A positive imbalance makes Vzz more positive, but uneven p orbitals, which aren't counted, often outweigh it.", "The gradient at Ir is less sure than the known error says.", "At Mn and Rh, a coarser mesh of k-points may change the gradient by up to a quarter, or by 0.04 × 10²¹ V/m² where it is small."]}, "run_times": {"this_property": ["r²SCAN single point with electric field gradients (8 atoms, 3,584 k-points, spin-polarised): 33 s on 16 vCPUs (Intel Xeon).", "r²SCAN single point with electric field gradients on a coarser k-mesh as a check (8 atoms, 1,690 k-points, spin-polarised): 57 s on 4 vCPUs (Intel Xeon).", "r²SCAN single point (8 atoms, 1,960 k-points, spin-polarised): 29 s on 16 vCPUs (AMD EPYC).", "Together these used 20 vCPU-minutes."]}}